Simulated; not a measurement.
{"formula": "BaMg2As2", "space_group": "P-3m1", "property": "surface energy and band edges", "of": {"face": "(0 0 0 1)", "termination": "Mg, with As at 0.80 Å beneath it as cut"}, "method": {"name": "r²SCAN+rVV10 on a slab, with HSE06 for the band edges that are marked so", "program": "dft", "known_error": "In our tests on ten faces, ionisation energies were on average 0.4 eV off in HSE06 and 0.8 in r²SCAN, and up to 1.1 and 1.7 too low (MgO), and seven faces' affinities 0.3 and 0.4 eV off on average, and up to 0.9 and 1.2; the surface energy is untested."}, "notes": ["The cut breaks 11.6 Mg–As (2.70 Å) bonds per nm², for the two new faces together.", "The slab is bare and stoichiometric. A learned potential (PET-OMat) chose its cut and starting positions, from which r²SCAN+rVV10 relaxed it, with its middle held. A reconstruction may have been missed.", "The remaining notes are on the crystal's structure and ground state.", "The gap in r²SCAN+rVV10 is typically 20 to 30% too narrow, by our tests."], "values": {"surface_energy_J_per_m2": 0.83, "ionisation_energy_eV": 4.11, "electron_affinity_eV": 2.7, "ionisation_energy_hse06_eV": 4.22, "electron_affinity_hse06_eV": 2.55, "gap_at_face_eV": 1.4, "tensile_surface_stress_averaged_over_directions_N_per_m": 0.8, "outer_atoms_move_out_from_slab_middle_A": {"Mg": -0.15}}, "structure": {"cell": {"a": 4.47, "c": 7.724}, "sites": [["Ba", "1a", 0, 0, 0], ["Mg", "2d", "1/3", "2/3", 0.3772], ["As", "2d", "1/3", "2/3", 0.7265]], "relaxed_in": "r²SCAN+rVV10", "starting_structure": "a calculated one from the Materials Project", "slab": {"atoms": 15, "thickness_A": 23.2, "surface_cell": {"a": 4.47, "b": 4.47, "gamma": 120.0}}}, "ground_state": {"method": "r²SCAN+rVV10", "program": "dft", "energy_above_hull_meV_per_atom": 0, "magnetic_order": "none"}, "notes_on_the_results": {"notes": ["Another cut of this face gives 1.0 J/m²."]}, "run_times": {"this_property": ["The learned potential PET-OMat, first guess at the structure, which DFT may not use (5 atoms): 8 s on 4 vCPUs (Intel Xeon).", "The learned potential PET-OMat, screening and relaxations of candidate slabs, 3 runs (at most 128 atoms): from 19 s (1 face) to 3.0 min (12 faces) on 16 vCPUs (AMD EPYC), summing to 3.8 min.", "r²SCAN+rVV10 relaxation in a fixed cell, 7 runs (cell with vacuum): from 9 s (15 atoms, 16 k-points, 2 steps) to 38 s (60 atoms, 6 k-points, 4 steps) on 16 vCPUs (AMD EPYC), summing to 2.5 min.", "r²SCAN+rVV10 relaxation in a fixed cell (10 atoms, 16 k-points, cell with vacuum, 4 steps): 12 s on 4 vCPUs (AMD EPYC).", "r²SCAN+rVV10 single point, 7 runs (cell with vacuum): from 13 s (20 atoms, 15 k-points) to 34 s (40 atoms, 9 k-points) on 16 vCPUs, summing to 2.4 min.", "r²SCAN+rVV10 single point, 9 runs: from 5 s (5 atoms, 100 k-points) to 21 s (20 atoms, 12 k-points, cell with vacuum) on 4 vCPUs (AMD EPYC), summing to 1.8 min.", "r²SCAN+rVV10 single point with band energies, 4 runs (cell with vacuum): from 9 s (15 atoms, 25 k-points, bands at 16 k-points) to 61 s (60 atoms, 9 k-points, bands at 16 k-points) on 16 vCPUs (AMD EPYC), summing to 2.6 min.", "r²SCAN+rVV10 single point with band energies, 2 runs (5 atoms, bands at 1 k-point): 5 s (75 k-points) and 6 s (144 k-points) on 4 vCPUs (AMD EPYC).", "HSE06 single point with band energies (5 atoms, 144 k-points, bands at 1 k-point): 18 s on 16 vCPUs (AMD EPYC).", "HSE06 single point, 4 runs (cell with vacuum): from 28 s (10 atoms, 9 k-points) to 31 min (40 atoms, 4 k-points) on 16 vCPUs (AMD EPYC), summing to 42 min.", "Together these used 15 vCPU-hours.", "These runs were for 4 cuts of its faces together."]}}